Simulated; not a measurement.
{"formula": "LiCa3OsO6", "space_group": "R-3c", "property": "relaxed structure and ground state", "method": {"name": "RPBE", "program": "dft", "in_general": "The crystal is relaxed with density functional theory in a plane-wave PAW code, using RPBE, a GGA functional, with spin. DFT starts from a learned potential's guess (PET-MAD or PET-OMat) where that lies near the starting structure, and from the starting structure too where the guess goes far. A few collinear magnetic orders are tried wherever a moment survives, and the relaxation keeps the starting symmetry unless such an order lowers it. All this is at 0 K, for perfectly ordered crystals, without zero-point energy, spin–orbit coupling, a Hubbard U or long-range dispersion forces."}, "structure": {"cell": {"a": 9.462, "c": 10.959}, "sites": [["Li", "6a", 0, 0, 0.25], ["Ca", "18e", 0.3496, 0, 0.25], ["Os", "6b", 0, 0, 0], ["O", "36f", 0.0319, 0.1849, 0.3947]], "relaxed_in": "RPBE", "starting_structure": "a measured one from the Crystallography Open Database", "before_relaxation": {"space_group": "R-3c", "cell": {"a": 9.274, "c": 10.78}, "sites": [["Li", "6a", 0, 0, 0.25], ["Ca", "18e", 0.3543, 0, 0.25], ["Os", "6b", 0, 0, 0], ["O", "36f", 0.0277, 0.1835, 0.3943]]}}, "values": {"volume_Å3_per_atom": 12.87, "density_g_per_cm3": 4.85, "formation_energy_eV_per_atom": -2.111, "band_gap_eV": 0.99, "least_direct_gap_eV": 0.99, "magnetic_order": "antiferromagnetic", "net_spin_moment_μB_per_formula_unit": 0.0, "largest_atomic_spin_moment_μB": 1.29}, "measured": ["Measured at 290 K: a = 9.274 Å and c = 10.780 Å (Shi et al., Journal of the American Chemical Society, 2010; COD 4102563). The relaxed volume is 5.8% larger. In the measured cell, the relaxed fractional coordinates put every atom within 0.05 Å of its measured place."], "notes_on_the_results": {"notes": ["Relaxed LiCa₃OsO₆: space group R-3c, 22 atoms in the primitive cell, 12.87 Å³ per atom, 4.85 g/cm³", "Neighbours: Li has 6 O at 2.27 Å [distorted LiO₆ trigonal prism]. Ca has 8 O (6 at 2.35 to 2.54 and 2 at 2.87 Å). Os has 6 O at 1.99 Å [OsO₆ octahedron]. O has 1 Os at 1.99 Å, 1 Li at 2.27 Å and 4 Ca (3 at 2.35 to 2.54 and 1 at 2.87 Å). The shortest Li–Os distance is 2.74 Å, Ca–Os 3.21 Å, Li–Ca 3.31 Å and Ca–Ca 3.58 Å.", "Formation energy: −2.111 eV per atom, from bcc Li (space group Im-3m), fcc Ca (space group Fm-3m), hcp Os (space group P6_3/mmc) and O₂ molecules.", "Magnetism: antiferromagnetic, with no net moment. Spins are opposed in all of the Os–Os pairs at 5.48 Å and in all at 5.76 Å. The spins form alternating (101) layers, 3.3 Å apart. The moments within atomic spheres, whose radii are about 0.4 of each atom's shortest bond and so grow with it, are Os ±1.29, O ±0.10 μB.", "This is the lowest state found from seven collinear starts. On the structure relaxed from parallel spins, rougher runs with fewer k-points give the states these energies in meV per Os, by the share of Os–Os pairs that are opposed: this order (all at 5.48 Å, all at 5.76 Å and none at 6.57 Å), −57; all at 5.48 Å, 1/3 at 5.76 Å and 2/3 at 6.57 Å, −40; half at 5.48 Å, half at 5.76 Å and all at 6.57 Å, −35; half at 5.48 Å, half at 5.76 Å and 1/3 at 6.57 Å, −32; parallel, 0. With the full k-points, and relaxed only where that promised a gain, this state lies 57 meV per Os below parallel spins. Relaxing this order promised next to no gain, so its structure is the one to which the parallel start relaxed. The list leaves out further states, from −25 up.", "Band gap (RPBE): 0.99 eV, direct, at the zone-boundary point k = (0.5, 0, 0.5). Here k is in the reciprocal axes of the conventional cell."]}, "run_times": {"this_calculation": ["The learned potential PET-MAD, first guess at the structure, which DFT may not use (22 atoms): 15 s on 4 vCPUs (Intel Xeon).", "RPBE single point, 7 runs: from 12 s (22 atoms, 54 k-points, light settings) to 41 s (44 atoms, 3×3×3 k-mesh, spin-polarised, light settings) on 4 vCPUs (Intel Xeon), summing to 2.8 min.", "RPBE single point, 4 runs (spin-polarised): from 17 s to 30 s (both of those: 44 atoms, 32 k-points, light settings) on 16 vCPUs (Intel Xeon), summing to 86 s.", "RPBE relaxation (22 atoms, 108 k-points, spin-polarised, 6 steps): 14 s on 16 vCPUs (Intel Xeon).", "RPBE single point with band energies, 3 runs (22 atoms, 128 k-points, spin-polarised): from 13 s (bands at 72 k-points) to 23 s (bands at 100 k-points) on 16 vCPUs, summing to 49 s.", "Together these used 52 vCPU-minutes."]}}